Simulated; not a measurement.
{"formula": "CrNi4Cu", "space_group": "P4/mmm", "property": "Bader charges", "method": {"name": "r²SCAN, with Bader's analysis of the density", "program": "our DFT code", "known_error": "In our tests on over 100 crystals, our DFT code's and VASP's mean charges of an element differed by 0.01 e in the median, and by about 0.3 e at most, in perchlorates, where our DFT code's match a calculation with all the electrons."}, "notes": ["Sites are numbered by element in the order of the structure's list, and are given only where an element's atoms differ by 0.05 e or more.", "A Bader charge is not an oxidation state: in a salt it's usually smaller, and in an alloy it also counts how the atoms share the space.", "Our own script averages the atoms' charges, and gives any maximum of the density on a bond between two like atoms of a non-metal or metalloid to those atoms.", "Electrons between the atoms, as in an electride, count as an atom's unless the density has a maximum there.", "The remaining notes are on the crystal's structure and ground state.", "r²SCAN puts the magnetic metals Cr, Fe and Co too low in energy beside many of their compounds, so one that has been made can seem unstable, most of all where that element is among its competing phases.", "r²SCAN can give a metal moments that are too large, or that the real one lacks, and can choose the wrong order."], "values": {"mean_charges_e": {"Cr": 0.61, "Ni": -0.16, "Cu": 0.04}, "charges_of_unlike_sites_e": {"Ni1": -0.04, "Ni2": -0.29}, "mean_basin_volumes_Å3": {"Cr": 10.3, "Ni": 11.2, "Cu": 10.8}}, "structure": {"cell": {"a": 2.489, "c": 10.628}, "sites": [["Cr", "1a", 0, 0, 0], ["Ni", "2g", 0, 0, 0.3336], ["Ni", "2h", 0.5, 0.5, 0.1737], ["Cu", "1d", 0.5, 0.5, 0.5]], "relaxed_in": "r²SCAN", "starting_structure": "a calculated one from the Alexandria database"}, "ground_state": {"method": "r²SCAN", "program": "our DFT code", "energy_above_hull_meV_per_atom": 42, "magnetic_order": "ferrimagnetic"}, "run_times": {"this_property": ["Our DFT code, r²SCAN single point with Bader charges (12 atoms, 726 k-points, spin-polarised): 50 s on 16 vCPUs (AMD EPYC)."]}}